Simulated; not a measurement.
{"formula": "CaInPuCl6", "space_group": "P-31c", "property": "magnetic ground state among collinear orders", "method": {"name": "r²SCAN+rVV10", "program": "dft", "known_error": "On compounds of Ce, Yb and the actinides in our tests, it told rightly whether a magnet has a net moment or is an antiferromagnet in 29 of 41, and gave moments to 30 of 43 that have no magnetic order."}, "notes": ["The moments are spins alone, and a site's is that within a sphere whose radius is about 0.4 of its atom's shortest bond.", "The values with spin–orbit coupling rest on a further run, with no atom moved and the spins started along c. All the others leave it out. A small change in an actinide's spin doesn't show that the coupling matters little.", "A partly filled 5f shell has several states in r²SCAN, and a calculation can end in one that is up to 0.1 eV per atom above the lowest, with another gap and another ranking of the magnetic orders.", "The moments on plutonium are the spins alone, without the orbital moment, which opposes the spin and is usually as large or larger. The real moments on plutonium, and their order, may be quite different, or they may vanish. With five 5f electrons plutonium's real moment is about 1 μB at most, and with six it is zero, so a larger spin here doesn't mean a larger real moment.", "r²SCAN puts the filled 5f levels of plutonium too high and the empty ones too low, so the real gap may be much wider than r²SCAN's, as it was by 1.5 to 2 eV in our tests of three dioxides.", "With spin–orbit coupling a gap in r²SCAN+rVV10 is usually too narrow, so it needn't be nearer the real one than the gap without."], "caution": "Some of these results are doubtful; see the notes after them.", "values": {"magnetic_order": "ferromagnetic", "kind_of_order_is_decided_in_this_method": false, "net_moment_μB_per_formula_unit": 5.0, "magnetisation_T": 0.2, "site_moments_μB": {"Pu": 4.71}, "with_spin_orbit": {"sizes_of_spin_moments_μB": {"Pu": 4.55}, "net_spin_moment_μB_per_formula_unit": 4.86}, "without_it_on_the_same_k_points": {"sizes_of_spin_moments_μB": {"Pu": 4.71}, "net_spin_moment_μB_per_formula_unit": 5.0}, "list_of_orders_from_another_structure_or_filling": [{"order": "parallel spins", "energy_meV_per_magnetic_atom": 0}, {"order": "spins opposed in none of the Pu–Pu pairs at 7.18 Å and all at 7.59 Å", "energy_meV_per_magnetic_atom": 0.2}, {"order": "spins opposed in 2/3 of the Pu–Pu pairs at 7.18 Å and all at 7.59 Å", "energy_meV_per_magnetic_atom": 0.9}, {"order": "spins opposed in 2/3 of the Pu–Pu pairs at 7.18 Å and none at 7.59 Å", "energy_meV_per_magnetic_atom": 1.7}]}, "structure": {"cell": {"a": 7.176, "c": 12.751}, "sites": [["Ca", "2c", "1/3", "2/3", 0.25], ["In", "2b", 0, 0, 0], ["Pu", "2d", "2/3", "1/3", 0.25], ["Cl", "12i", 0.0001, 0.37, 0.6316]], "relaxed_in": "r²SCAN+rVV10", "starting_structure": "a calculated one from the Alexandria database"}, "ground_state": {"method": "r²SCAN+rVV10", "program": "dft", "energy_above_hull_meV_per_atom": 61}, "notes_on_the_results": {"notes": ["By their coarse meshes of k-points, the list's energies can be several meV off.", "The runs in the list of orders had another structure, spin state or filling of the orbitals than the ground state, so their energies don't measure the coupling of its spins.", "The magnetic order is undecided, since the lowest states are too close to rank with confidence. One of them has opposed spins and no net moment, and the values are for another.", "This is the lowest state found from 14 collinear starts. The list's distances and energies, per Pu, are from rougher runs with fewer k-points, on one structure close to the final one. With the two compared states relaxed and with the full k-points, the best other state lies 0.1 meV per Pu higher. The list leaves out further states, from +13.9 up.", "Parallel spins gain 282 meV per Pu on leaving the crystal's symmetry, under which the electrons share a degenerate level's orbitals equally. That comes from filling some of those orbitals rather than others, together with the distortion, and mostly from the filling if the atoms hardly move.", "Spin–orbit coupling, which the search of orders leaves out, splits an f shell's levels by itself, so the real crystal may gain nothing by distorting.", "A distortion to a lower symmetry strains the crystal by up to 0.4% and shifts atoms by up to 0.03 Å, which is averaged out in the structure that is given."]}}